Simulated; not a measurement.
{"formula": "La3NbO7", "space_group": "Cmcm", "property": "barrier to an ion's migration", "of": {"ion": "La", "charge": 3, "mechanism": "vacancy", "path": "the easiest"}, "method": {"name": "r²SCAN in a supercell, on paths from nudged elastic bands in the learned potential PET-OMat", "program": "The DFT code, with UPET 0.3.1 and ASE 3.30 for the paths"}, "notes": ["The barrier is the least energy, above the lowest form of one isolated vacancy, at which the hops that were found join into an endless path. The energy to make the vacancy, its binding to other defects, and zero-point motion are left out.", "The potential's own values come from structures that the learned potential PET-OMat relaxed and DFT didn't. The potential was trained on PBE, and has no notion of charge.", "Within one search, any second potential only recalculates the energies, with no atom moved, and its figures aren't given here.", "An element's sites are numbered in the order in which the structure lists them.", "The search follows a limited number of forms and hops, and can miss a lower path.", "Fixed settings of the search for hops, unless a run says otherwise: BFGS relaxes the defect's forms to 0.015 eV/Å or for 150 steps, whichever comes first. A band starts with 5 to 9 images between its ends, and has springs of 1 eV/Å² and the improved tangent. FIRE moves it to 0.3 eV/Å or for 25 steps, and then, with its top image climbing and looser limits for the others, to 0.04 eV/Å or for 80 steps. A band that passes a resting place is split there. A top image that hasn't settled is then moved on its own, by BFGS. A hop is given up if its ends relax to other places, if over 0.12 eV/Å is left on its top image, or if an atom jumps over 2.2 Å between images. In a larger cell BFGS relaxes each form and saddle to 0.01 eV/Å or for 110 steps, with a saddle kept from moving along its band. Any band still running 120 minutes into the search is stopped, and so is any relaxation at 180 minutes.", "Fixed settings of DFT's correction of a hop: it takes up to 10 quasi-Newton steps, which start from the potential's force constants and move no atom over 0.2 Å. They end once the next is predicted to change the energy by under 0.02 eV, or 0.06 after the last that is allowed, and that change is added. A saddle whose first forces reach 0.15 eV/Å (rms) is also tested by a step off it, if any step is left.", "The remaining notes are on the crystal's structure and ground state.", "A measured crystal that otherwise matches it is reported with a distortion to a lower symmetry, which the calculated one lacks.", "In a wide-gap oxide of Ti, V, Nb, Ta, Mo or W, the gap in r²SCAN is typically 0 to 15% below the measured edge of absorption, by our tests."], "caution": "Some of these results are doubtful; see the notes after them.", "structure": {"cell": {"a": 11.195, "b": 7.56, "c": 7.785}, "sites": [["La", "4a", 0, 0, 0], ["La", "8g", 0.2258, 0.3004, 0.25], ["Nb", "4b", 0, 0.5, 0], ["O", "4c", 0, 0.4352, 0.25], ["O", "8g", 0.13, 0.0254, 0.25], ["O", "16h", 0.1244, 0.3148, 0.5339]], "relaxed_in": "r²SCAN", "starting_structure": "a calculated one from the Materials Project"}, "values": {"barrier_eV": 1.74, "path_crosses_the_crystal": "along c", "hops_calculated_in_DFT": [{"between": "La2 and La2", "length_Å": 4.0, "saddle_above_the_lowest_form_eV": 1.74}, {"between": "La2 and La2", "length_Å": 3.82, "direction": "in the ab plane", "saddle_above_the_lowest_form_eV": 2.06}, {"between": "La1 and La1", "length_Å": 3.89, "direction": "along c", "saddle_above_the_lowest_form_eV": 2.12}], "energy_above_the_lowest_form_eV": {"La1": 0.0, "La2": 0.35}, "neighbours_of_the_moving_ion": {"at_the_limiting_saddle": "5 O at 2.35 to 2.62 Å, 2 more O at 3.00 to 3.07 Å and 2 Nb at 3.43 to 3.79 Å", "nearest_other_atom_there": "La at 3.56 Å", "nearest_O_when_it_is_on_its_lattice_site": "7 at 2.34 to 2.73 Å"}, "by_the_learned_potential_alone": {"barrier_without_size_correction_eV": 1.53, "energies_along_the_limiting_hop_without_size_correction_eV": [0.2, 0.44, 0.89, 1.53, 1.12, 0.8, 0.76, 0.47, 0.19], "limiting_hop_bows_by_Å": 0.3}}, "ground_state": {"method": "r²SCAN", "program": "dft", "energy_above_hull_meV_per_atom": 0, "magnetic_order": "none"}, "notes_on_the_results": {"notes": ["The supercell has 88 atoms and repeats every 10.9 Å, with the crystal's lattice held. The vacancy is made by removing La³⁺, against a uniform background charge, so no polaron goes with it. A real vacancy may take a lower charge than that. PET-MAD was tried first, but didn't reach the saddle of a hop that might decide the barrier.", "In PET-OMat the perfect supercell is slightly unstable: relaxed from small random shifts, its atoms end up to 0.19 Å from their sites, and its energy falls by 2.0 meV per atom, or 0.17 eV in all. The hops are those of the distorted supercell, with one of each kind standing for the rest.", "As the potential relaxes it in this supercell, without DFT, the vacancy is lowest at La1. It is 0.19 eV higher at La2.", "The barrier isn't corrected for the strain between the defect and its periodic copies, which is often worth 0.1 eV. The potential's correction, from a cell of 264 atoms (15.6 Å), wasn't applied, since its energies, on structures that it relaxed and DFT didn't, shift there against each other by up to 0.51 eV, which is more than strain would explain, so the cell's size may matter more than usual. By a sum over point charges, the charge's interaction with its copies makes the barrier too high by about 1.6 eV divided by the static permittivity, which wasn't calculated.", "On the potential's vacancy and saddle, r²SCAN found forces of 0.78 eV/Å (rms). Relaxing them in r²SCAN moved atoms by up to 0.26 Å. That took 1 step for the vacancy and 5 steps for the saddle.", "No barrier is given for all three directions, since one candidate hop's saddle wasn't reached or wasn't sought, and the learned potential's rough energy halfway along it leaves open that this hop gives a lower path."]}, "run_times": {"this_property": ["The learned potential PET-MAD, relaxations and nudged elastic bands for a vacancy's hops (87 atoms, at least 4 paths, minima and saddles relaxed again with 263 atoms): 16 min on 16 vCPUs (AMD EPYC).", "The learned potential PET-OMat, relaxations and nudged elastic bands for a vacancy's hops (87 atoms, at least 5 paths, minima and saddles relaxed again with 263 atoms): 17 min on 16 vCPUs (AMD EPYC).", "The learned potential PET-OMat, finite-difference Hessian to precondition DFT's steps, 5 runs (87 atoms): 55 to 71 s each on 4 vCPUs (AMD EPYC), summing to 5.3 min.", "r²SCAN single point, 21 runs (87 atoms, 1 k-point, charged cell): 32 to 75 s each on 4 vCPUs, summing to 20 min.", "Together these used 10 vCPU-hours."]}}